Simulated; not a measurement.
{"formula": "Hg3S2F2", "space_group": "I2_13", "property": "second-order optical susceptibility", "method": {"name": "r²SCAN perturbation theory to third order, for the electrons at low frequency with the ions held", "program": "The DFT code, with our own scripts for the figures over directions", "known_error": "In our tests on 17 crystals with gaps over 1.5 eV in r²SCAN, a main entry was typically 15% from the one measured with infrared light and at worst 3 times it, in NaNO₂, and small entries were far rougher."}, "notes": ["The response has local fields but no excitons, and keeps r²SCAN's own gap, which is about 2.4 eV on its k-mesh, though a mesh can miss the band edges.", "d is half of χ⁽²⁾, in Voigt's notation with x, y and z along a, b and c. Symmetry, and Kleinman's at low frequency, gives the entries that aren't listed, and all change sign in the inverted crystal.", "A powder's d is Kurtz and Perry's root mean square over orientations, which ignores phase matching. The largest d is a size, without its sign.", "Miller's ratio is the powder's d over the cube of the mean linear susceptibility.", "A direction in square brackets is a lattice vector's.", "The tests that give the known error had no compound of Hg.", "The values leave out spin–orbit coupling.", "The remaining notes are on the crystal's structure and ground state.", "The gap in r²SCAN is typically 20 to 30% too narrow, by our tests."], "structure": {"cell": {"a": 8.183}, "sites": [["Hg", "12b", 0.3278, 0, 0.25], ["S", "8a", 0.2887, 0.2887, 0.2887], ["F", "8a", 0.033, 0.033, 0.033]], "relaxed_in": "r²SCAN", "starting_structure": "a measured one from the Crystallography Open Database"}, "values": {"powder_d_pm_per_V": 0.53, "largest_d_with_pump_and_harmonic_polarised_alike_pm_per_V": 0.72, "light_polarised_for_that_d": "along [111]", "d_pm_per_V": {"d14": -0.62}, "refractive_index": 2.292, "miller_ratio_pm_per_V": 0.007}, "ground_state": {"method": "r²SCAN", "program": "dft", "energy_above_hull_meV_per_atom": 0, "magnetic_order": "none"}, "run_times": {"this_property": ["r²SCAN DFPT Raman tensors and χ⁽²⁾ with their ground state (14 atoms, 4×4×4 k-mesh, 6×6×6 k-mesh for the density and further k-points of its own for the field's response): 98 s on 16 vCPUs (AMD EPYC)."]}}